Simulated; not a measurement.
{"material": "amorphous SiO₂", "defect": "S in place of O", "method": "These results are calculated by density functional theory, in the hybrid HSE06 unless a key names another functional. The film is modelled by 6 periodic cells, with no surface, which were chosen from 12 for a low energy, a wide gap and few dangling bonds. First the learned potential PET-MAD-S 1.6 quenched them from the melt at about 80 K/ps, with springs to keep hot anions from pairing. r²SCAN then aged each by keeping whichever of over 100 local disturbances lowered it, and r²SCAN+rVV10 relaxed it to zero stress. Plain r²SCAN then relaxed its atoms once more. Each site is a random O atom of a cell. The film only relaxes about the defect, and isn't melted or annealed with it, so an impurity that was there during growth may be bonded otherwise. Our plane-wave PAW DFT code relaxed each charge at fixed volume and spin, first in r²SCAN (500 eV) from distorted starts and from the neighbouring charges' structures, and then in HSE06 (450 eV) from the best of those, at the k-point (¼, ¼, ¼), with Γ too for the band edges. Spin–orbit coupling and zero-point motion are left out. Charged cells have Kumagai and Oba's correction, and vertical levels that of Gake et al., both in our own code, with the film's dielectric constants from perturbation theory in r²SCAN, at Γ in one to three of its cells.", "known_error": "In our tests, mostly on vacancies, H and main-group guests in oxides and nitrides, a site's thermodynamic level in HSE06 moved by 0.05 eV in VASP at the same structures (root mean square), by 0.2 in a cell four times as large, and by 0.2 with 60% more starts, which moved a mean of six sites by 0.1. Most hardly moved, and a few by 1 eV or more. Those starts moved HSE06's vertical levels by 0.4 eV, and formation energies in both HSE06 and r²SCAN by 0.2, apart from two sites in Si₃N₄. Where we compared them, HSE06's gaps of such cells lay from about 1.5 eV under measured ones (SiO₂ and AlN) to about 1 over (Nb₂O₅), so whether a level near an edge is in a real film's gap isn't settled.", "check_against_measurements": "In HSE06, eleven vertical levels in amorphous oxides were 0.9 eV from measured absorption, photoemission and detrapping energies (root mean square), which misses our bar of 0.6, though an absorption also has the attraction that these leave out. The error in a change was 1.2 eV, against 2.1 for predicting none. HSE06's thermodynamic levels in two silicate glasses failed against redox potentials in melts: under 80% of pairs were in order, and changes were worse than predicting none. A melt compensates each charge and these cells don't, and the errors follow the defect's charge, by about 1 eV for each unit.", "warnings": ["Some of these results are doubtful; see the notes after them."], "definitions": "A level is the Fermi level at which two relaxed charges are equal in energy, whatever barrier lies between them. A vertical level keeps the atoms of its first charge, and has no attraction between electron and hole. Each method's edges are its own highest filled and lowest empty levels of the same cell with nothing added. They can be tail states, and they and the film's own traps can lie on the miscoordinated atoms that a fast quench leaves. U is the level at which a charge gains an electron less that at which it loses one. It is given only at sites where every carrier is on or beside the defect, so its mean needn't be the difference of the mean levels. A carrier counts as spread if under about half of it lies in a sphere of 15 atoms' volume. So small a cell can't hold a shallow, hydrogen-like state. A state with no unpaired electron is spin-restricted. Each method has its own state of each charge, which is the lowest that it found, except that one with a spread carrier has to be 0.7 eV lower to count, and one with a carrier trapped elsewhere 0.5 eV. Charges that weren't tried can be lower, as the film itself can trap further carriers. A bond is any contact within 0.45 Å of the covalent radii's sum that no third atom bridges at over 80°. Formation energies have the Fermi level at the method's own valence edge, and exchange atoms with orthorhombic S₈ and O₂ molecules. They leave out what the glass itself gained, where undoing the defect shows a gain. An atom's spin or share is that in its Voronoi cell.", "charges_tried": ["+2", "+1", "0", "−1"], "site": "6 of 6", "place_angstrom": [3.46, 1.0, 4.77], "bonds_of_the_O_that_was_there_in_r2scan": "Si at 1.60, Si at 1.63 Å", "the_host_cells_atoms_by_number_of_bonds_in_r2scan": {"O": {"2": 72}, "Si": {"4": 36}}, "structure_before_relaxing_made_from_the_r2scan_host": {"lattice_angstrom": [[11.895, -0.315, -0.535], [-0.315, 11.763, -0.245], [-0.535, -0.245, 11.568]], "positions_angstrom": {"O1": [7.01, 2.31, 7.44], "O2": [3.79, 7.68, 5.48], "O3": [6.27, 6.72, 5.61], "O4": [5.13, 6.77, 0.76], "O5": [3.93, 9.84, 2.13], "O6": [6.2, 2.15, 0.77], "O7": [4.77, 0.91, 2.58], "O8": [8.99, 0.63, 6.83], "O9": [10.83, 5.07, 5.82], "O10": [11.4, 1.51, 8.77], "O11": [4.18, 3.23, 3.4], "O12": [0.66, 2.2, 5.0], "O13": [10.05, 10.08, 6.47], "O14": [0.04, 6.63, 8.41], "O15": [2.13, 10.5, 0.28], "O16": [8.41, 5.44, 6.81], "O17": [2.08, 1.24, 6.97], "O18": [3.14, 10.77, 6.29], "O19": [2.69, 3.73, 0.5], "O20": [10.22, 3.77, 8.01], "O21": [8.09, 3.7, -0.16], "O22": [11.34, 9.87, 0.41], "O23": [8.19, 1.07, -0.55], "O24": [7.39, 6.51, 1.95], "O25": [7.14, 1.1, 5.07], "O26": [2.71, 5.65, 10.67], "O27": [1.07, 5.8, 0.58], "O28": [11.13, 7.71, 5.82], "O29": [10.66, 0.18, 4.89], "O30": [2.34, 1.82, 2.39], "O31": [4.39, 5.68, 4.0], "O32": [10.57, 6.44, 10.13], "O33": [2.72, 7.92, 7.86], "O34": [10.15, 0.17, 10.63], "O35": [3.76, 1.35, 0.21], "O36": [8.92, 3.07, 5.81], "O37": [5.31, 3.92, 5.64], "O38": [3.78, 5.61, 7.1], "O39": [8.96, 4.37, 2.26], "O40": [5.44, 11.28, 0.52], "O41": [9.53, -0.34, 1.28], "O42": [0.64, 4.11, 9.96], "O43": [2.88, 8.02, 0.55], "O44": [6.59, 4.36, 3.34], "O45": [10.07, 8.13, 8.19], "O46": [5.7, 10.63, 5.77], "O47": [10.46, 4.79, 0.2], "O48": [4.04, 7.93, 10.1], "O49": [5.84, 2.22, 9.77], "O50": [2.49, 10.02, 9.41], "O51": [0.55, 3.34, 7.46], "O52": [8.44, 6.0, 4.28], "O53": [2.68, 3.6, 5.96], "O54": [6.37, 9.0, 1.28], "O55": [4.45, 3.1, 7.88], "O56": [0.42, 8.62, 10.13], "O57": [10.0, 2.28, 0.91], "O58": [5.52, 7.82, 3.32], "O59": [1.1, 1.72, 0.12], "O60": [11.25, 7.17, 1.14], "O61": [8.12, 10.59, 4.76], "O62": [6.15, 10.86, 3.13], "O63": [8.51, 7.96, 6.07], "O64": [1.36, 9.08, 2.39], "O65": [5.13, 0.51, 7.88], "O66": [4.7, 9.65, 8.07], "O67": [0.16, 11.23, 9.79], "O68": [-0.16, 0.5, 3.05], "O69": [0.94, 11.39, 4.85], "O70": [10.65, 9.41, 2.6], "O71": [1.41, 6.48, 6.14], "Si72": [6.69, 2.12, 11.11], "Si73": [2.58, 0.16, 5.86], "Si74": [11.22, 7.31, 8.96], "Si75": [-0.22, 8.99, 2.05], "Si76": [2.59, 9.38, 1.37], "Si77": [11.45, 6.03, 0.0], "Si78": [4.05, 4.07, 6.67], "Si79": [5.48, 10.26, 1.8], "Si80": [9.93, 8.48, 6.62], "Si81": [5.12, 0.99, 1.01], "Si82": [1.14, 10.05, 10.3], "Si83": [6.65, 11.24, 4.6], "Si84": [9.39, 3.79, 0.82], "Si85": [8.01, 1.81, 6.27], "Si86": [10.57, 10.74, 1.59], "Si87": [7.88, 6.53, 5.71], "Si88": [9.61, 0.86, 0.18], "Si89": [4.62, 10.83, 6.95], "Si90": [1.51, 4.69, 11.2], "Si91": [9.32, 11.23, 5.64], "Si92": [5.01, 7.03, 4.63], "Si93": [6.11, 7.49, 1.82], "Si94": [2.91, 6.91, 6.63], "Si95": [7.85, 5.31, 2.94], "Si96": [2.47, 2.16, 0.8], "Si97": [-0.25, 3.35, 8.85], "Si98": [0.13, 0.71, 4.62], "Si99": [1.46, 2.62, 6.36], "Si100": [9.59, 4.33, 6.61], "Si101": [5.17, 4.27, 4.07], "Si102": [5.61, 2.02, 8.21], "Si103": [-0.3, 0.79, 10.53], "Si104": [3.52, 8.88, 8.88], "Si105": [3.64, 1.73, 3.36], "Si106": [3.45, 6.96, 11.27], "Si107": [-0.07, 6.61, 6.78], "S108": [3.46, 1.0, 4.77]}}, "gap_in_hse06_ev": 7.48, "gap_in_r2scan_ev": 6.37, "levels": [{"charges": "+2/+1", "above_valence_edge_in_hse06_ev": 0.56, "below_conduction_edge_in_hse06_ev": 6.92, "above_valence_edge_in_r2scan_ev": -0.51}, {"charges": "+1/0", "above_valence_edge_in_hse06_ev": 1.36, "below_conduction_edge_in_hse06_ev": 6.12, "above_valence_edge_in_r2scan_ev": 0.57}, {"charges": "0/−1", "above_valence_edge_in_hse06_ev": 7.15, "below_conduction_edge_in_hse06_ev": 0.34, "above_valence_edge_in_r2scan_ev": 6.2}], "vertical_levels": [{"from_charge": "+2", "to_charge": "+1", "above_valence_edge_in_hse06_ev": 3.74, "below_conduction_edge_in_hse06_ev": 3.74}, {"from_charge": "+1", "to_charge": "0", "above_valence_edge_in_hse06_ev": 2.75, "below_conduction_edge_in_hse06_ev": 4.73}, {"from_charge": "0", "to_charge": "+1", "above_valence_edge_in_hse06_ev": 0.21, "below_conduction_edge_in_hse06_ev": 7.27}, {"from_charge": "−1", "to_charge": "0", "above_valence_edge_in_hse06_ev": 4.91, "below_conduction_edge_in_hse06_ev": 2.58}], "u_by_charge_in_hse06_ev": {"+1": 0.8, "0": 5.79}, "states_in_hse06": [{"charge": "+2", "unpaired_electrons": 0, "carriers": "on or beside the defect", "lowest_of_the_charges_tried_at_fermi_levels": "below 0.56 eV", "formation_energy_in_r2scan_ev": 4.39, "correction_included_in_hse06_ev": 1.86, "bonds_of_the_added_S": "O at 1.71, Si at 2.19, Si at 2.32 Å", "new_bonds_between_anions": ["O53–S108 at 1.71 Å"], "other_minima": [{"uncorrected_energy_over_this_in_hse06_ev": 1.26, "unpaired_electrons": 2, "carriers": "some trapped elsewhere in the film"}], "unpaired_electrons_tried_in_either_method": [0, 2], "starts": {"HSE06": 2, "r²SCAN": 11}, "largest_force_ev_per_angstrom": 0.016, "relaxed_positions_of_atoms_that_moved_over_0.15_angstrom": {"O7": [4.62, 0.99, 2.62], "O10": [11.51, 1.53, 8.67], "O11": [4.18, 3.5, 3.11], "O12": [0.65, 2.03, 5.01], "O17": [1.71, 0.98, 7.18], "O18": [3.11, 10.67, 6.44], "O24": [7.52, 6.62, 1.97], "O29": [10.66, 0.0, 4.79], "O30": [2.21, 2.02, 2.32], "O33": [2.87, 7.74, 7.94], "O34": [10.1, 0.24, 10.5], "O37": [5.28, 3.86, 5.45], "O38": [3.51, 5.38, 6.87], "O44": [6.65, 4.47, 3.25], "O51": [0.69, 3.43, 7.41], "O53": [2.9, 2.9, 5.92], "O58": [5.66, 7.88, 3.41], "O68": [-0.08, 0.38, 2.96], "O71": [1.36, 6.61, 6.09], "Si73": [2.33, -0.11, 6.17], "Si78": [4.2, 4.0, 6.62], "Si98": [0.11, 0.54, 4.53], "Si99": [1.28, 2.37, 6.44], "Si101": [5.21, 4.42, 3.91], "Si105": [3.57, 2.06, 3.12], "S108": [3.68, 1.55, 5.25]}}, {"charge": "+1", "unpaired_electrons": 1, "carriers": "on or beside the defect", "lowest_of_the_charges_tried_at_fermi_levels": "above 0.56 eV and below 1.36 eV", "formation_energy_in_r2scan_ev": 3.88, "correction_included_in_hse06_ev": 0.51, "bonds_of_the_added_S": "Si at 2.15, Si at 2.21 Å", "atoms_with_most_spin": [{"atom": "S108", "spin": 0.76}, {"atom": "O53", "spin": 0.14, "from_the_added_atom_angstrom": 2.6, "bonds": "Si at 1.63, Si at 1.65 Å"}], "unpaired_electrons_tried_in_either_method": [1], "starts": {"HSE06": 1, "r²SCAN": 12}, "largest_force_ev_per_angstrom": 0.032, "relaxed_positions_of_atoms_that_moved_over_0.15_angstrom": {"O11": [4.14, 3.47, 3.14], "O17": [1.86, 1.13, 7.13], "O18": [3.07, 10.68, 6.54], "O29": [10.63, 0.02, 4.83], "O33": [2.82, 7.83, 7.93], "O37": [5.24, 3.89, 5.49], "O38": [3.67, 5.51, 6.98], "O53": [2.71, 3.33, 5.91], "Si73": [2.41, -0.02, 6.15], "Si101": [5.16, 4.4, 3.95], "Si105": [3.63, 1.98, 3.14], "S108": [3.93, 1.21, 5.11]}}, {"charge": "0", "unpaired_electrons": 0, "lowest_of_the_charges_tried_at_fermi_levels": "above 1.36 eV and below 7.15 eV", "formation_energy_in_r2scan_ev": 4.45, "bonds_of_the_added_S": "Si at 2.07, Si at 2.09 Å", "unpaired_electrons_tried_in_either_method": [0], "starts": {"HSE06": 1, "r²SCAN": 10}, "largest_force_ev_per_angstrom": 0.043, "relaxed_positions_of_atoms_that_moved_over_0.15_angstrom": {"O6": [6.28, 2.24, 0.58], "O7": [4.93, 1.23, 2.45], "O11": [3.99, 3.48, 3.2], "O17": [1.91, 1.2, 7.1], "O18": [3.06, 10.71, 6.61], "O21": [8.24, 3.74, -0.27], "O30": [2.38, 1.77, 2.25], "O31": [4.33, 5.83, 3.96], "O37": [5.19, 3.94, 5.49], "O44": [6.48, 4.45, 3.23], "O47": [10.58, 4.76, 0.31], "O49": [5.98, 2.37, 9.64], "Si72": [6.81, 2.19, 10.97], "Si73": [2.5, 0.06, 6.1], "Si81": [5.22, 1.09, 0.89], "Si96": [2.54, 2.14, 0.67], "Si101": [5.05, 4.4, 3.95], "Si105": [3.69, 1.91, 3.19], "S108": [4.03, 0.95, 4.99]}}, {"charge": "−1", "unpaired_electrons": 1, "carriers": "on or beside the defect", "lowest_of_the_charges_tried_at_fermi_levels": "above 7.15 eV", "formation_energy_in_r2scan_ev": 10.65, "correction_included_in_hse06_ev": 0.32, "bonds_of_the_added_S": "Si at 2.05, Si at 2.31 Å", "atoms_with_most_spin": [{"atom": "Si105", "spin": 0.51, "from_the_added_atom_angstrom": 2.3, "bonds": "O at 1.66, O at 1.66, O at 1.67, S at 2.31 Å"}, {"atom": "S108", "spin": 0.19}], "unpaired_electrons_tried_in_either_method": [1], "starts": {"HSE06": 1, "r²SCAN": 9}, "largest_force_ev_per_angstrom": 0.034, "relaxed_positions_of_atoms_that_moved_over_0.15_angstrom": {"O7": [4.46, 0.86, 2.42], "O8": [9.16, 0.7, 6.68], "O10": [11.25, 1.51, 8.68], "O11": [4.26, 3.23, 3.19], "O17": [1.98, 1.17, 7.07], "O18": [3.16, 10.68, 6.66], "O19": [2.94, 3.8, 0.06], "O26": [2.68, 5.8, 10.49], "O27": [1.11, 5.69, 0.46], "O29": [10.83, -0.12, 4.79], "O30": [2.3, 2.18, 2.06], "O35": [3.78, 1.32, -0.04], "O42": [0.62, 4.15, 9.78], "O46": [5.83, 10.6, 5.92], "O49": [6.04, 2.33, 9.75], "O51": [0.42, 3.28, 7.34], "O59": [1.19, 1.92, -0.18], "O60": [11.34, 7.04, 1.18], "O65": [5.31, 0.45, 8.13], "O66": [4.84, 9.62, 8.21], "O68": [0.06, 0.31, 3.02], "O69": [1.22, 11.33, 4.87], "Si73": [2.74, 0.1, 6.08], "Si89": [4.74, 10.82, 7.1], "Si90": [1.56, 4.73, 10.96], "Si96": [2.58, 2.29, 0.5], "Si98": [0.33, 0.55, 4.6], "Si105": [3.4, 1.82, 3.26], "S108": [4.35, 1.03, 5.21]}}], "notes_on_the_results": {"warnings": ["HSE06 often shares a hole between two O in silica, as at five of our six sites of Al there, where spin resonance finds it on one."]}}